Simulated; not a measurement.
{"formula": "V2Se3S", "space_group": "Pm", "property": "magnetic ground state among collinear orders", "method": {"name": "r²SCAN+rVV10", "program": "dft", "known_error": "On metals of V to Ni other than oxides and halides in our tests, it told rightly whether a magnet has a net moment or is an antiferromagnet in 82 of 96, made strong magnets' net moments 14% too large on average, and gave moments to 13 of 22 that have no magnetic order. Its competing phases and elements may have used any of our builds. Put on one zero, their energies agreed within 0.13 meV per atom in nine of ten, but about one magnetic run in fifty ended in another state."}, "notes": ["The moments are spins alone, and a site's is that within a sphere whose radius is about 0.4 of its atom's shortest bond.", "A label such as V1 counts that element's sites, in the structure's order.", "The polarisation is averaged over about 0.1 eV.", "Moments that are too large can reverse the polarisation's sign, as they do in iron.", "In our tests, without rVV10, r²SCAN made most magnetic metals' net moments too large, a few by over half. A weak moment can be several times too large, and even a large one may not be real.", "Without a U, r²SCAN+rVV10 can turn an insulating sulfide or selenide with moments into a metal, as r²SCAN did GaV₄S₈ in our tests, though most such metals had no gap in HSE06 either."], "caution": "Some of these results are doubtful; see the notes after them.", "structure": {"cell": {"a": 5.996, "b": 3.328, "c": 5.91, "beta": 89.81}, "sites": [["V", "1a", 0, 0, 0], ["V", "1b", 0.44, 0.5, -0.0026], ["Se", "1a", 0.3033, 0, 0.7215], ["Se", "1a", 0.6418, 0, 0.2361], ["Se", "1b", 0.7985, 0.5, 0.7559], ["S", "1b", 0.1382, 0.5, 0.2417]], "relaxed_in": "r²SCAN+rVV10", "starting_structure": "a calculated one from the Open Quantum Materials Database"}, "values": {"magnetic_order": "ferromagnetic", "kind_of_order_is_decided_in_this_method": true, "net_moment_μB_per_formula_unit": 2.19, "magnetisation_T": 0.22, "site_moments_μB": {"V1": 1.18, "V2": 1.13, "Se1": -0.13, "Se2": -0.12, "Se3": -0.13, "S": -0.09}, "spin_polarisation_at_fermi_level_percent": 61, "list_of_orders": [{"order": "parallel spins", "energy_meV_per_magnetic_atom": 0}, {"order": "spins opposed in none of the V1–V2 pairs at 3.12 Å, none at 3.74 Å and all of the V1–V1 pairs at 5.92 Å", "energy_meV_per_magnetic_atom": 8.0}, {"order": "spins opposed in none of the V1–V2 pairs at 3.12 Å, all at 3.74 Å and none of the V1–V1 pairs at 5.92 Å", "energy_meV_per_magnetic_atom": 33}, {"order": "spins opposed in all of the V1–V2 pairs at 3.12 Å, all at 3.74 Å and none of the V1–V1 pairs at 5.92 Å", "energy_meV_per_magnetic_atom": 128}]}, "ground_state": {"method": "r²SCAN+rVV10", "program": "dft", "energy_above_hull_meV_per_atom": 23}, "notes_on_the_results": {"notes": ["By their coarse meshes of k-points, the list's energies can be several meV off.", "This is the lowest state found from 18 collinear starts. The list's distances and energies, per V, are from rougher runs with fewer k-points, on the structure relaxed from parallel spins. With the two compared states relaxed and with the full k-points, the best other state lies 5.1 meV per V higher. The list leaves out further states, from +38 up."]}}